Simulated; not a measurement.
{"reaction": "In(NEtMe)3 → In(NEtMe)2 + NEtMe", "what": "Loss of NEtMe from tris(ethylmethylamido)indium as a radical, in the gas", "ligands": {"NEtMe": "ethylmethylamido"}, "about": "Each species is calculated as one uncharged molecule in vacuum, in its lowest form found, whatever its form in a real solid, liquid or vapour. Molecules are chosen to fill series, and some have never been made.", "series": ["Loss of NEtMe from M(NEtMe)3 as a radical, in the gas", "Loss of X from InX3 as a radical, in the gas", "Loss of NEtMe from In(NEtMe)Z2 as a radical, in the gas"], "method": {"program": "The DFT code, in Gaussian basis sets, with all electrons and scalar relativity (X2C).", "structures": "Shapes, conformers and spins were searched with the learned potential OrbMol-v2. The lowest few of each spin were then relaxed in PBE0-D3(BJ), which also gave the harmonic vibrations. That used x2c-TZVPPall on C and H, and the energies' basis on other atoms.", "energies": "Single points on those structures, each with a search for lower electronic states, in x2c-TZVPPall (quadruple zeta from K on) with added diffuse functions, and with no counterpoise correction. Open shells are unrestricted, and so is a singlet where that lowers it. Each species has the spin that is lowest in ωB97M-V, which is the main method. ωB97M(2) is a double hybrid.", "CCSD(T)": "On restricted Hartree–Fock orbitals, in x2c-TZVPPall, plus MP2's change on going to x2c-QZVPPall with added diffuse functions. Hf to Hg instead have cc-pwCVTZ-PP and cc-pwCVQZ-PP, with core potentials. The valence is correlated, with any shells just under it, and the rest is frozen. It isn't extrapolated to a complete basis.", "thermal_terms": "An ideal gas at 1 bar, of rigid rotors with PBE0-D3(BJ)'s unscaled harmonic vibrations. The entropy of modes under about 100 cm⁻¹ is damped by Grimme's formula. Only one conformer counts, so entropies and free energies of floppy molecules are rough. All the methods share these terms, and the spin–orbit shift.", "charges_and_bond_orders": "Intrinsic charges and spin populations come from the DFT code's own form of intrinsic atomic orbitals, and bond orders are Wiberg–Mayer indices in similar orbitals.", "spin_orbit_coupling": "Its shift is that of self-consistent two-component PBE0, in a triple-zeta basis with spin–orbit core potentials on heavy atoms. A light degenerate radical has its first-order lowering instead, and a free F, Cl or Br atom has its hydride's shift plus that lowering (an atom's from the DFT code's built-in PBE atom)."}, "check_against_measurements": "This reaction counts as unchecked, as the check had too few cases like it. On 36 measured main-group bond enthalpies (nearly all to H, halogens or alkyls, and none of them to Ga or In), ωB97M-V is off by a mean of 10 kJ/mol (3.1%), and passes the marks that were set beforehand.", "check_of_the_search": "Of 139 random reactions that were searched again, with 2.5 times the effort and other random starts, 0 of 263 species and 2 of 32 saddles came out over 4 kJ/mol lower. The largest fall in a barrier was 41 kJ/mol (13%). The reaction enthalpies moved by a mean of 0.1 kJ/mol (0.04%). That leaves out 1 whose repeat hadn't ended.", "products_less_reactants": {"enthalpy_at_298_K_kJ_per_mol": {"ωB97M-V": 234.5, "PBE0-D3(BJ)": 208.7, "r²SCAN-D4": 184.5, "ωB97M(2)": 238.7, "CCSD(T)": 235.9}, "agreement": "The 5 values agree on its sign. They span 54 kJ/mol, or 23% of ωB97M-V's.", "its_parts_kJ_per_mol": {"ωB97M-V electronic energy": 247.1, "spin–orbit shift": 0.1, "PBE0-D3(BJ) zero-point energy": -14.3, "heating to 298 K": 1.6}, "PBE0-D3(BJ)_entropy_at_298_K_J_per_mol_K": 204, "ωB97M-V_Gibbs_energy_at_1_bar_kJ_per_mol": {"298 K": 174, "500 K": 131, "700 K": 90}, "D3(BJ)_dispersion's_part_of_PBE0's_value_kJ_per_mol": 23.2}, "the_broken_bond_in_PBE0-D3(BJ)": {"ligand": "NEtMe", "distances_Å": {"In–N": 2.035}, "bond_order": 0.84, "relaxed_force_constant_N_per_m": 235, "ligand's_intrinsic_charge_e": -0.33, "ligand's_Bader_charge_e": -0.52, "electronic_energy_to_part_the_unrelaxed_fragments_kJ_per_mol": 232, "their_relaxation_afterwards_kJ_per_mol": {"the rest": -9, "the ligand": -3}}, "ceilings_on_the_rate": {"method": "A rough ceiling, as no path was searched: the equilibrium constant, times the rate at which the two products would rejoin if every collision of hard spheres 5 Å across did so, and at most kT/h. A barrier to rejoining, a change of spin or the need to line up makes the real rate lower, perhaps by powers of ten. It's the forward rate alone, in the high-pressure limit, so a small molecule at a reactor's pressure can be far slower, and a surface far faster. The rates aren't checked against measurements, and an error of 10 kJ/mol changes one 8-fold at 300 °C. The methods share their entropies, whose error can be tenfold too, and isn't in the spread.", "200 °C": {"log10_of_the_rate_per_s": {"ωB97M-V": -5.4, "PBE0-D3(BJ)": -2.5, "r²SCAN-D4": 0.1, "ωB97M(2)": -5.8, "CCSD(T)": -5.5}, "spread_across_methods_in_powers_of_ten": 6.0, "in_ωB97M-V": {"set_by": "the products' parting", "ΔH_kJ_per_mol": 233, "log10_of_the_prefactor_of_exp(−ΔH/RT)_per_s": 20.4}}, "300 °C": {"log10_of_the_rate_per_s": {"ωB97M-V": -0.9, "PBE0-D3(BJ)": 1.5, "r²SCAN-D4": 3.7, "ωB97M(2)": -1.3, "CCSD(T)": -1.0}, "spread_across_methods_in_powers_of_ten": 4.9, "in_ωB97M-V": {"set_by": "the products' parting", "ΔH_kJ_per_mol": 232, "log10_of_the_prefactor_of_exp(−ΔH/RT)_per_s": 20.3}}, "400 °C": {"log10_of_the_rate_per_s": {"ωB97M-V": 2.3, "PBE0-D3(BJ)": 4.3, "r²SCAN-D4": 6.1, "ωB97M(2)": 1.9, "CCSD(T)": 2.2}, "spread_across_methods_in_powers_of_ten": 4.2, "in_ωB97M-V": {"set_by": "the products' parting", "ΔH_kJ_per_mol": 231, "log10_of_the_prefactor_of_exp(−ΔH/RT)_per_s": 20.2}}}, "species": [{"species": "In(NEtMe)3", "name": "tris(ethylmethylamido)indium", "formula": "C9H24InN3", "spin": "singlet", "starts_relaxed": {"by the learned potential": 48, "by DFT, until clearly higher": 2}, "in_PBE0-D3(BJ)": {"bonds_to_the_centre": [{"ligand": "NEtMe", "count": 3, "distances_Å": {"In–N": 2.034}, "bond_order": 0.88, "relaxed_force_constant_N_per_m": 250, "ligand's_intrinsic_charge_e": -0.34}], "angles_degrees": {"N–In–N": [109, 120, 131]}, "centre's_charge_e": {"intrinsic": 1.01, "Bader": 1.6}, "dipole_moment_D": 0.89, "highest_filled_level_eV": -5.5, "orbital_gap_eV": 4.99, "zero_point_energy_kJ_per_mol": 863.5, "entropy_at_298_K_J_per_mol_K": 602, "strongest_harmonic_infrared_bands_[cm⁻¹,km/mol]": [[1066, 176], [1261, 176], [2914, 344], [2949, 400], [2975, 297]], "atoms_Å": "In 0.000 0.000 0.000; C 0.794 3.248 -0.077; C 1.846 2.401 0.607; N 1.346 1.120 1.035; C 2.205 0.473 1.995; H -0.036 3.447 0.605; H 1.212 4.205 -0.395; H 0.389 2.753 -0.964; H 2.208 2.942 1.494; H 2.727 2.302 -0.054; H 2.314 1.084 2.903; H 1.795 -0.494 2.295; H 3.221 0.292 1.608; C -0.879 -3.130 -0.538; C -1.464 -2.597 0.752; N -0.782 -1.423 1.226; C -1.134 -1.072 2.578; H -1.409 -4.024 -0.870; H -0.951 -2.395 -1.346; H 0.174 -3.386 -0.404; H -1.386 -3.379 1.524; H -2.549 -2.426 0.620; H -0.589 -0.184 2.904; H -2.209 -0.863 2.703; H -0.885 -1.887 3.273; C -2.780 -0.047 -1.779; C -1.544 -0.040 -2.653; N -0.376 0.428 -1.954; C 0.736 0.691 -2.831; H -3.652 -0.390 -2.337; H -2.987 0.957 -1.402; H -2.662 -0.715 -0.920; H -1.398 -1.045 -3.091; H -1.720 0.627 -3.510; H 1.589 1.087 -2.273; H 1.085 -0.201 -3.375; H 0.466 1.441 -3.589"}}, {"species": "In(NEtMe)2", "name": "bis(ethylmethylamido)indium", "formula": "C6H16InN2", "spin": "doublet", "⟨S²⟩_in_ωB97M-V": 0.763, "starts_relaxed": {"by the learned potential": 32, "by DFT, until clearly higher": 3}, "in_PBE0-D3(BJ)": {"bonds_to_the_centre": [{"ligand": "NEtMe", "count": 2, "distances_Å": {"In–N": 2.114}, "bond_order": 0.89, "relaxed_force_constant_N_per_m": 99, "ligand's_intrinsic_charge_e": -0.26}], "angles_degrees": {"N–In–N": [101]}, "centre's_charge_e": {"intrinsic": 0.53, "Bader": 0.91}, "centre's_intrinsic_spin_population": 0.45, "dipole_moment_D": 0.2, "highest_filled_level_eV": -5.25, "orbital_gap_eV": 2.4, "zero_point_energy_kJ_per_mol": 571.6, "entropy_at_298_K_J_per_mol_K": 492, "strongest_harmonic_infrared_bands_[cm⁻¹,km/mol]": [[1370, 128], [2936, 338], [2956, 455], [2994, 80], [3104, 86]], "atoms_Å": "In 0.000 0.000 0.000; C 1.971 1.375 2.333; C 0.549 1.233 2.831; N -0.216 0.268 2.085; C -1.542 0.101 2.631; H 1.996 1.772 1.314; H 2.480 0.408 2.335; H 2.538 2.059 2.967; H 0.061 2.222 2.844; H 0.572 0.908 3.884; H -1.481 -0.280 3.661; H -2.119 1.038 2.675; H -2.112 -0.620 2.042; C -1.864 -1.242 -2.491; C -1.379 -2.339 -1.570; N -0.974 -1.855 -0.276; C -0.585 -2.933 0.601; H -1.059 -0.540 -2.730; H -2.229 -1.656 -3.432; H -2.679 -0.680 -2.027; H -2.196 -3.064 -1.420; H -0.575 -2.910 -2.066; H -0.262 -2.544 1.569; H -1.440 -3.603 0.777; H 0.226 -3.559 0.196"}}, {"species": "NEtMe", "name": "ethylmethylaminyl radical", "formula": "C3H8N", "smiles": "CC[N]C", "spin": "doublet", "⟨S²⟩_in_ωB97M-V": 0.754}], "run_times": ["search over shapes, conformers and spins, with the learned potential OrbMol-v2, 3 runs (12 to 37 atoms): 22 to 558 s each on 4 vCPUs (AMD EPYC, Intel Xeon).", "PBE0-D3(BJ) relaxations and vibrations, in the DFT code (37 atoms): 539 s on 16 vCPUs (AMD EPYC).", "single points in four functionals, with PBE0's charges and bond orders, in the DFT code (37 atoms): 320 s on 16 vCPUs (AMD EPYC).", "PBE0-D3(BJ) relaxations and vibrations, in the DFT code (25 atoms): 733 s on 8 vCPUs (AMD EPYC).", "single points in four functionals, with PBE0's charges and bond orders, in the DFT code (25 atoms): 171 s on 8 vCPUs (AMD EPYC).", "PBE0-D3(BJ) relaxations and vibrations, in the DFT code (12 atoms): 32 s on 4 vCPUs (AMD EPYC).", "single points in four functionals, with PBE0's charges and bond orders, in the DFT code (12 atoms): 47 s on 4 vCPUs (AMD EPYC).", "PBE0 single points without and with spin–orbit coupling, in the DFT code (37 atoms): 35 s on 16 vCPUs (AMD EPYC).", "CCSD(T) in a triple-zeta basis, and MP2 in a quadruple-zeta one, in the DFT code, 2 runs (25 to 37 atoms): 68 to 73 s each on one H200.", "PBE0 single points without and with spin–orbit coupling, in the DFT code (25 atoms): 184 s on 8 vCPUs (Intel Xeon).", "PBE0 single points without and with spin–orbit coupling, in the DFT code (12 atoms): 33 s on 4 vCPUs (AMD EPYC).", "CCSD(T) in a triple-zeta basis, and MP2 in a quadruple-zeta one, in the DFT code (12 atoms): 94 s on 8 vCPUs (AMD EPYC).", "PBE0-D3(BJ) single points of the two unrelaxed fragments, in the DFT code (25 atoms): 17 s on 8 vCPUs (Intel Xeon)."]}